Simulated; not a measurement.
{"formula": "V2CSb", "space_group": "R-3m", "property": "magnetic ground state among collinear orders", "method": {"name": "r²SCAN", "program": "dft", "known_error": "On metals of V to Ni other than oxides and halides in our tests, it told rightly whether a magnet has a net moment or is an antiferromagnet in 82 of 96, made strong magnets' net moments 14% too large on average, and gave moments to 13 of 22 that have no magnetic order. Its competing phases and elements may have used any of our builds. Put on one zero, their energies agreed within 0.13 meV per atom in nine of ten, but about one magnetic run in fifty ended in another state."}, "notes": ["The moments are spins alone, and a site's is that within a sphere whose radius is about 0.4 of its atom's shortest bond.", "The values with spin–orbit coupling rest on a further run, with no atom moved and the spins started along c. All the others leave it out.", "Plain r²SCAN's moments in the antiferromagnetic metals that we tested were about right where the measured ones are large, but 1 to 2 μB too high where those are about 2 μB or less. Plain r²SCAN also gives moments, small or large, to many metals that have no magnetic order."], "caution": "Some of these results are doubtful; see the notes after them.", "values": {"magnetic_order": "antiferromagnetic", "kind_of_order_is_decided_in_this_method": true, "net_moment_μB_per_formula_unit": 0.0, "site_moments_μB": {"V": [0.69, -0.69]}, "with_spin_orbit": {"sizes_of_spin_moments_μB": {"V": 0.68}}, "without_it_on_the_same_k_points": {"sizes_of_spin_moments_μB": {"V": 0.68}}, "list_of_orders": [{"order": "the ground state's order (spins opposed in all of the V–V pairs at 2.60 Å)", "energy_meV_per_magnetic_atom": -18.5}, {"order": "no moments", "energy_meV_per_magnetic_atom": 0}]}, "structure": {"cell": {"a": 3.164, "c": 19.078}, "sites": [["V", "6c", 0, 0, 0.2836], ["C", "3a", 0, 0, 0], ["Sb", "3b", 0, 0, 0.5]], "relaxed_in": "r²SCAN", "starting_structure": "a calculated one from the Alexandria database"}, "ground_state": {"method": "r²SCAN", "program": "dft", "energy_above_hull_meV_per_atom": 96}, "notes_on_the_results": {"notes": ["By their coarse meshes of k-points, the list's energies can be several meV off.", "Spins are opposed in all of the V–V pairs at 2.63 Å and in none at 3.16 Å. The spins form (001) layers 1.9 to 4.5 Å apart, two up and two down.", "This is the lowest state found from ten collinear starts. The list's distances and energies, per V, are from rougher runs with fewer k-points, on the structure relaxed from parallel spins. With the two compared states relaxed and with the full k-points, this state lies 23 meV per V below the state without moments."]}}